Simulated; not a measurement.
{"formula": "Ta2VF12", "space_group": "P-1", "property": "surface energy and band edges", "of": {"face": "(0 1 0)", "termination": "half a plane of F, with Ta at 1.03 Å, half a plane of F at 2.20 Å and V at 3.43 Å beneath it as cut"}, "method": {"name": "r²SCAN+U+rVV10 (U = 1 eV on V) on a slab, with HSE06 for the band edges that are marked so", "program": "dft", "known_error": "Magnets with a gap are untested, and on ten faces of other crystals ionisation energies were on average 0.8 eV too low in r²SCAN and 0.4 eV off in HSE06, and up to 1.7 and 1.1 too low. No slab in those tests had a U."}, "notes": ["The slab was started in the crystal's magnetic order, and no other was tried at the face.", "Layers, chains or molecules can stay where the learned potential left them, with forces under the limit, so the outer atoms' moves are unsure.", "The moments are sizes, for each element's outermost atoms, however deep those lie. Each is within a sphere whose radius is about 0.4 of its atom's shortest bond, so a change in that bond at the face changes the value by that alone.", "The cut isn't flat, but goes round some atoms.", "The cut breaks 4.6 V–F (2.07 Å) bonds per nm², for the two new faces together.", "With a U, the d or f electrons at a face may have several states, and no other was sought.", "The slab is bare and stoichiometric. A learned potential (PET-OMat) chose its cut and starting positions, from which r²SCAN+U+rVV10 relaxed it, with its middle held. A reconstruction may have been missed.", "The remaining notes are on the crystal's structure and ground state.", "In our tests on five chlorides and bromides, the gap in r²SCAN with a U was up to 1.5 eV too narrow. We have tested no fluoride, whose gap may be several eV too narrow.", "With spin–orbit coupling a gap in r²SCAN+U+rVV10 is usually too narrow, so it needn't be nearer the real one than the gap without.", "r²SCAN+U+rVV10 can choose the wrong magnetic order, or give one to a crystal that really has none."], "caution": "Some of these results are doubtful; see the notes after them.", "values": {"surface_energy_J_per_m2": 0.31, "ionisation_energy_eV": 6.15, "electron_affinity_eV": 4.09, "ionisation_energy_hse06_eV": 6.81, "electron_affinity_hse06_eV": 3.76, "gap_at_face_eV": 2.05, "tensile_surface_stress_averaged_over_directions_N_per_m": 0.1, "outer_atoms_move_out_from_slab_middle_A": {"F": {"least": -2.05, "greatest": 0.28}}, "moment_within_spheres_of_topmost_atoms_μB": {"V": 2.25}, "their_moment_within_spheres_in_the_crystal_μB": {"V": 2.25}}, "structure": {"cell": {"a": 4.986, "b": 5.422, "c": 8.702, "alpha": 74.42, "beta": 90.01, "gamma": 63.45}, "sites": [["Ta", "2i", 0.2603, 0.517, 0.7269], ["V", "1a", 0, 0, 0], ["F", "2i", 0.0293, 0.2628, 0.4528], ["F", "2i", 0.0066, 0.7367, 0.8653], ["F", "2i", 0.0675, 0.2681, 0.8019], ["F", "2i", 0.4597, 0.7391, 0.0691], ["F", "2i", 0.4499, 0.7475, 0.7087], ["F", "2i", 0.5358, 0.2652, 0.6283]], "relaxed_in": "r²SCAN+U+rVV10 (U = 1 eV on V)", "starting_structure": "a guess, made by putting other elements into another crystal's structure, and relaxing or resizing it with learned potentials", "slab": {"atoms": 75, "thickness_A": 23.1, "surface_cell": {"a": 4.99, "b": 8.7, "gamma": 90.0}}}, "ground_state": {"method": "r²SCAN+U+rVV10", "program": "dft", "energy_above_hull_meV_per_atom": 0, "magnetic_order": "ferromagnetic", "kind_of_order_is_decided_in_this_method": false}, "notes_on_the_results": {"notes": ["Relaxing forms new V–F bonds of 2.09 Å in place of severed ones.", "It moves F atoms by up to 3.2 Å, so the values are of a face that has rearranged, and may no longer end as it was cut.", "The values leave out spin–orbit coupling, which takes the crystal's gap from 2.05 to 1.95 eV, and can move both band edges.", "The remaining notes are on the crystal's structure and ground state.", "The crystal's relaxation moved far from the starting structure.", "The magnetic order is undecided, since the lowest states are too close to rank with confidence.", "The gap depends on the order: in r²SCAN+U+rVV10 and on the same k-points, another state, with opposed spins and no net moment, has a gap that is 0.06 eV wider."]}, "run_times": {"this_property": ["The learned potential PET-OMat, first guess at the structure, which DFT may not use (15 atoms): 17 s on 4 vCPUs (AMD EPYC).", "The learned potential PET-OMat, screening and relaxations of candidate slabs, 3 runs (at most 96 atoms): from 2.1 min (1 face) to 3.9 min (13 faces) on 16 vCPUs, summing to 8.1 min.", "r²SCAN+U+rVV10 relaxation in a fixed cell, 6 runs (spin-polarised, cell with vacuum): from 28 s (30 atoms, 12 k-points, 6 steps) to 3.7 min (45 atoms, 8 k-points, 19 steps) on 16 vCPUs (Intel Xeon), summing to 9.9 min.", "r²SCAN+U+rVV10 single point, 12 runs (spin-polarised): from 12 s (15 atoms, 60 k-points) to 1.7 min (75 atoms, 15 k-points, cell with vacuum) on 16 vCPUs (Intel Xeon), summing to 9.3 min.", "r²SCAN+U+rVV10 single point with band energies, 4 runs (spin-polarised): from 7 s (15 atoms, 40 k-points, bands at 1 k-point) to 6.0 min (75 atoms, 15 k-points, bands at 29 k-points, cell with vacuum) on 16 vCPUs (Intel Xeon), summing to 11 min.", "HSE06 single point with band energies (15 atoms, 40 k-points, bands at 7 k-points, spin-polarised): 54 s on 16 vCPUs (AMD EPYC).", "HSE06 single point, 3 runs (spin-polarised, cell with vacuum): from 89 s (30 atoms, 9 k-points) to 4.3 min (45 atoms, 6 k-points) on 16 vCPUs (Intel Xeon), summing to 10 min.", "Together these used 13 vCPU-hours.", "These runs were for 3 cuts of its faces together."]}}